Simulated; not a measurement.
{"formula": "Sr2Pd3Bi2", "space_group": "C2/m", "property": "relaxed structure and formation energy", "method": {"name": "r²SCAN+rVV10", "program": "dft"}, "notes": ["A learned potential took the relaxation's first steps, and DFT finished it. No distortion of lower symmetry was looked for, except any that an order of spins or orbitals brings, so the crystal may be unstable against one.", "The values with spin–orbit coupling rest on a further run, with no atom moved. All the others leave it out. In our tests on four compounds of Pb, formation energies lay 0.12 eV per atom below measured enthalpies on average without the coupling, and 0.03 below with it.", "The hull is built from a list of measured and predicted phases of these elements, in the same method. Most of those were relaxed by a learned potential and then loosely by DFT, which in a few left the potential's cell as it was.", "In our tests the cohesive energies of 22 transition metals missed by 0.4 eV per atom on average, and a compound carries its elements' errors in proportion.", "Without spin–orbit coupling, which lowers free atoms of Tl, Pb, Bi and Po, the cohesive energy is too high.", "The states at the Fermi level are averaged over about 0.1 eV.", "A label such as Pd1 counts that element's sites, in the structure's order.", "The formation energy is relative to fcc Sr (ferromagnetic in r²SCAN+rVV10, unlike the real metal; the moments lower that metal by about 8 meV per Sr atom), fcc Pd (ferromagnetic in r²SCAN+rVV10, unlike the real metal; the moments lower that metal by about 10 meV per Pd atom) and rhombohedral Bi.", "Our list of phases has no other structure of this formula, so none was compared."], "values": {"formation_energy_eV_per_atom": -0.649, "energy_above_hull_meV_per_atom": 95, "cohesive_energy_eV_per_atom": 3.84, "band_gap_eV": 0.0, "states_at_fermi_level_per_eV_per_atom": 0.44, "unenhanced_sommerfeld_coefficient_mJ_per_K2_per_mol_of_atoms": 1.04, "density_g_per_cm3": 8.85, "volume_Å3_per_atom": 24.47, "magnetic_order": "none", "formation_energy_with_spin_orbit_eV_per_atom": -0.624, "band_gap_with_spin_orbit_eV": 0.0, "states_at_fermi_level_with_spin_orbit_per_eV_per_atom": 0.46, "dimensions_of_bonding": 3, "is_polar": false, "nearest_neighbours_Å": {"Pd–Bi": 2.78, "Pd–Pd": 2.8, "Sr–Pd": 3.18}, "neighbours": {"Sr": "8 Pd at 3.18 to 3.87 Å, 5 Bi at 3.29 to 3.76 Å and 3 Sr (1 at 3.72 and 2 at 4.12 Å)", "Pd1": "2 Pd at 2.80 Å, 4 Bi at 2.96 Å and 6 Sr (4 at 3.57 and 2 at 3.87 Å)", "Pd2": "3 Bi (2 at 2.78 and 1 at 2.87 Å), 2 Pd at 2.80 and 2.96 Å and 5 Sr (2 at 3.18, 2 at 3.37 and 1 at 3.77 Å)", "Bi": "5 Pd (2 at 2.78, 1 at 2.87 and 2 at 2.96 Å) and 4 Sr (1 at 3.29, 2 at 3.35 and 1 at 3.43 Å) [1 more Sr at 3.76 Å]"}, "shortest_distances_of_other_pairs_Å": {"Bi–Bi": 3.82}, "lowest_mixture_of_other_formulas": [{"formula": "SrPd2Bi", "space_group": "Pna2_1", "share_of_atoms": 0.571, "formation_energy_eV_per_atom": -0.677, "structure_is_by_analogy": true}, {"formula": "SrPdBi", "space_group": "Pnma", "share_of_atoms": 0.429, "formation_energy_eV_per_atom": -0.833, "structure_is_by_analogy": true}], "energy_above_that_mixture_meV_per_atom": 95}, "structure": {"cell": {"a": 11.549, "b": 4.516, "c": 7.183, "beta": 113.88}, "sites": [["Sr", "4i", 0.3663, 0, 0.2445], ["Pd", "2a", 0, 0, 0], ["Pd", "4i", 0.1023, 0, 0.4261], ["Bi", "4i", 0.3485, 0, 0.7557]], "relaxed_in": "r²SCAN+rVV10", "before_relaxation": {"source": "a calculated one from the Alexandria database", "space_group": "C2/m", "cell": {"a": 11.781, "b": 4.542, "c": 7.334, "beta": 114.38}, "sites": [["Sr", "4i", 0.3678, 0, 0.2437], ["Pd", "2a", 0, 0, 0], ["Pd", "4i", 0.1011, 0, 0.4263], ["Bi", "4i", 0.348, 0, 0.7542]]}}, "notes_on_the_results": {"notes": ["No lower state came from starting with parallel spins."], "on_the_method": {"known_error": "On compounds with a large volume per atom in our tests, it missed measured formation enthalpies by 0.06 eV per atom and volumes by 1.7% on average. Its competing phases and elements may have used any of our builds. Put on one zero, their energies agreed within 0.13 meV per atom in nine of ten, but about one magnetic run in fifty ended in another state."}}, "run_times": {"relaxation_and_ground_state": ["The learned potential PET-MAD, first guess at the structure, which DFT may not use (7 atoms): 12 s on 4 vCPUs (AMD EPYC).", "r²SCAN+rVV10 single point, 2 runs (7 atoms): 8 s (200 k-points, light settings) and 9 s (60 k-points, spin-polarised) on 4 vCPUs (AMD EPYC).", "r²SCAN+rVV10 single point, 3 runs (7 atoms): from 7 s (525 k-points) to 8 s (200 k-points, spin-polarised, light settings) on 16 vCPUs (AMD EPYC), summing to 23 s.", "r²SCAN+rVV10 relaxation (7 atoms, 240 k-points, 6 steps): 10 s on 16 vCPUs (AMD EPYC).", "r²SCAN+rVV10 single point with band energies (7 atoms, 288 k-points, bands at 346 k-points): 15 s on 16 vCPUs (AMD EPYC).", "r²SCAN+rVV10 single point with density of states (7 atoms, 108 k-points, 864-point k-mesh for the density of states): 7 s on 16 vCPUs (AMD EPYC).", "r²SCAN+rVV10+SOC single point with density of states (7 atoms, 108 k-points, 864-point k-mesh for the density of states): 30 s on 16 vCPUs (AMD EPYC).", "Together these used 25 vCPU-minutes."]}}